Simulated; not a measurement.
{"formula": "CaSn2P2", "space_group": "P6_3/mmc", "property": "one free layer's structure and bands, and the energy to peel it off the crystal", "method": {"name": "r²SCAN+rVV10, with HSE06 for the gap that is marked so", "program": "dft", "known_error": "In our tests its exfoliation energies lay within the wide scatter of measurements for three crystals and 35% under the one measurement for a fourth, the gaps of 11 monolayers were on average a fifth narrower than tunnelling spectra give on a substrate (which itself narrows them), and the ionisation energies of three dichalcogenides were within 0.15 eV of the usual values on a substrate, so that with the narrow gaps their affinities came out 0.4 to 0.6 eV too large, while wide-gap BN's ionisation energy was 1.5 eV too small. Those tests were all without HSE06."}, "notes": ["The layer's other figures leave out spin–orbit coupling.", "The layer was relaxed with about 14 Å of vacuum between its images, keeping its symmetry, and wasn't tested for distortions or unstable vibrations. Its cell is converged to about 0.3% by its stress, with any steps made between relaxations in fixed cells.", "The space group and the ground state are the bulk crystal's, as are the sizes of the errors in the later notes, though their warnings about the method hold for the layer too."], "caution": "Some of these results are doubtful; see the notes after them.", "structure": {"free_layer": {"layer_group_in_its_standard_setting": "p-3m1", "cell": {"a": 3.918, "b": 3.918, "gamma": 120.0}, "columns": ["element", "x", "y", "height_Å"], "atoms": [["Ca", 0.0, 0.0, 0.0], ["Sn", 0.3333, 0.6667, -3.24], ["Sn", 0.6667, 0.3333, 3.24], ["P", 0.6667, 0.3333, -1.824], ["P", 0.3333, 0.6667, 1.824]], "relaxed_in": "r²SCAN+rVV10"}, "bulk_crystal": {"cell": {"a": 3.918, "c": 21.569}, "sites": [["Ca", "2a", 0, 0, 0], ["Sn", "4f", "1/3", "2/3", 0.1502], ["P", "4f", "1/3", "2/3", 0.5846]], "relaxed_in": "r²SCAN+rVV10", "starting_structure": "a calculated one, made by putting other elements into a structure from the Materials Project or the Crystallography Open Database and relaxing it with the learned potential PET-OMat"}}, "values": {"exfoliation_energy_meV_per_Å2": 10.6, "exfoliation_energy_meV_per_atom": 28, "exfoliation_energy_from_a_better_stacking_meV_per_Å2": 23.0, "layer_band_gap_eV": 1.43, "layer_gap_is_direct": false, "layer_least_direct_gap_eV": 2.19, "layer_valence_top_at": "Γ", "layer_conduction_bottom_at": "a point 0.7 of the way from Γ to M", "layer_band_gap_hse06_eV": 1.67, "layer_band_gap_with_spin_orbit_eV": 1.41, "layer_ionisation_energy_eV": 4.92, "layer_electron_affinity_eV": 3.5, "layer_magnetic_order": "none", "layer_thickness_between_outermost_nuclei_Å": 6.48, "layer_strain_when_freed_percent": 0.0, "layer_spacing_in_the_crystal_Å": 10.78, "shortest_contact_between_layers_Å": 4.3}, "ground_state": {"method": "r²SCAN+rVV10", "program": "dft", "energy_above_hull_meV_per_atom": 58, "magnetic_order": "none"}, "notes_on_the_results": {"notes": ["By an estimate from runs of rigid layers, the crystal would gain 12.3 meV/Å² by sliding its layers to another stacking.", "Where the edges lie is less sure than the gap, since other valleys may come close.", "In HSE06, by the DFT code, at the same positions and without spin–orbit coupling, the layer's gap is 1.67 eV, indirect by 0.80 eV. The crystal's gap in HSE06 is 0.79 eV.", "In the DFT code's r²SCAN+rVV10, the layer's gap is 1.41 eV with spin–orbit coupling and 1.43 eV without.", "The shortest contact between the crystal's layers is Sn–Sn, which may be partly a chemical bond, unlike those in the van der Waals crystals of our tests.", "The remaining notes are on the crystal's structure and ground state.", "The crystal lies 58 meV per atom above another structure of this formula, one from Alexandria in space group R-3m.", "At its size, the gap in r²SCAN+rVV10 is typically 20 to 40% too narrow, by our tests, and can be under half the real one."]}, "run_times": {"this_property": ["r²SCAN+rVV10 single point, 11 runs: from 6 s (5 atoms, 36 k-points, cell with vacuum) to 29 s (10 atoms, 128 k-points) on 4 vCPUs (AMD EPYC), summing to 3.3 min.", "r²SCAN+rVV10 single point, 10 runs (10 atoms, 128 k-points): 11 to 19 s each on 16 vCPUs (AMD EPYC), summing to 2.4 min.", "r²SCAN+rVV10 relaxation in a fixed cell, 2 runs (5 atoms, 64 k-points, cell with vacuum): 8 s (2 steps) and 14 s (5 steps) on 4 vCPUs (AMD EPYC).", "r²SCAN+rVV10 single point with band energies, 6 runs (5 atoms, 36 k-points, cell with vacuum): from 8 s (bands at 15 k-points) to 23 s (bands at 49 k-points) on 4 vCPUs (AMD EPYC), summing to 88 s.", "HSE06 single point with band energies, 2 runs (98 k-points): 21 s (5 atoms, bands at 4 k-points, cell with vacuum) and 34 s (10 atoms, bands at 3 k-points) on 16 vCPUs (AMD EPYC).", "r²SCAN+rVV10+SOC single point with band energies (5 atoms, 25 k-points, bands at 13 k-points, cell with vacuum): 13 s on 4 vCPUs (AMD EPYC).", "Together these used 74 vCPU-minutes."]}}